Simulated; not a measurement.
{"formula": "Zn3BeTe4", "space_group": "I-42m", "property": "Seebeck coefficient against doping and temperature", "of": {"carriers": "electrons"}, "method": {"name": "Boltzmann equation at a constant relaxation time, on r²SCAN's bands with spin–orbit coupling and without rVV10", "program": "The DFT code and BoltzTraP2 26.3.1", "known_error": "In our only tests with gaps over 1 eV in r²SCAN, on three oxides and TiCoSb, whose gaps reach 2.2 eV, it fell short of all 14 measured coefficients, typically by a third."}, "notes": ["BoltzTraP2 interpolated the bands from 232 k-points that symmetry leaves distinct, and misses further points near the edges by about 2 meV.", "Each mass is that of one parabolic band with as many electrons and the same conductivity or Seebeck coefficient.", "The values without an axis are for grains of all orientations side by side.", "While one sign of carrier conducts, the coefficient depends on how the relaxation time changes with energy, and not on its length. The second set of values has scattering in proportion to the density of states, which in doped crystals missed measurements by more, nearly always falling short, and sometimes had the wrong sign.", "Doping only moves the Fermi level in the static crystal's bands, which is crude at 10²¹ per cm³. Phonon drag and polarons are left out, and whether the crystal can be so doped or so heated isn't calculated.", "The remaining notes are on the crystal's structure and ground state.", "The gap in r²SCAN+rVV10 is typically 20 to 30% too narrow, by our tests.", "With spin–orbit coupling a gap in r²SCAN+rVV10 is usually too narrow, so it needn't be nearer the real one than the gap without."], "structure": {"cell": {"a": 5.972, "c": 11.918}, "sites": [["Zn", "2a", 0, 0, 0], ["Zn", "4d", 0, 0.5, 0.25], ["Be", "2b", 0, 0, 0.5], ["Te", "8i", 0.2368, 0.2368, 0.3802]], "relaxed_in": "r²SCAN+rVV10", "starting_structure": "a calculated one from the Alexandria database"}, "values": {"net_doping_per_cm3": [1e+18, 1e+19, 1e+20, 1e+21], "seebeck_coefficient_microvolt_per_K": {"300 K": [-436, -255, -132, -56], "600 K": [-600, -405, -231, -105], "900 K": [-686, -489, -300, -143]}, "seebeck_coefficient_with_scattering_by_density_of_states_microvolt_per_K": {"300 K": [-325, -143, -39, -19], "600 K": [-460, -267, -109, -42], "900 K": [-550, -354, -175, -66]}, "seebeck_coefficient_by_axis_microvolt_per_K": {"a": {"300 K": [-443, -262, -139, -58], "600 K": [-608, -414, -238, -107], "900 K": [-693, -496, -306, -145]}, "c": {"300 K": [-424, -242, -117, -50], "600 K": [-579, -384, -213, -98], "900 K": [-668, -471, -284, -136]}}, "conductivity_over_relaxation_time_1e18_per_ohm_m_s": {"300 K": [0.1, 0.97, 8.3, 65], "600 K": [0.081, 0.8, 7.5, 63], "900 K": [0.071, 0.7, 6.8, 60]}, "conductivity_over_relaxation_time_by_axis_1e18_per_ohm_m_s": {"a": {"300 K": [0.1, 0.97, 8.7, 74], "600 K": [0.086, 0.85, 8.2, 72], "900 K": [0.078, 0.77, 7.6, 69]}, "c": {"300 K": [0.1, 0.96, 7.4, 46], "600 K": [0.071, 0.7, 6.2, 45], "900 K": [0.056, 0.56, 5.3, 43]}}, "fermi_level_above_the_conduction_band_bottom_eV": {"300 K": [-0.06, 0.01, 0.1, 0.28], "600 K": [-0.2, -0.08, 0.06, 0.26], "900 K": [-0.37, -0.2, -0.01, 0.24]}, "conductivity_mass_in_electron_masses": {"300 K": [0.28, 0.29, 0.34, 0.44], "600 K": [0.35, 0.35, 0.37, 0.45], "900 K": [0.4, 0.4, 0.41, 0.47]}, "seebeck_mass_in_electron_masses": {"300 K": [0.64, 0.71, 1.1, 1.9], "600 K": [1.1, 1.2, 1.4, 1.9], "900 K": [1.5, 1.5, 1.6, 1.9]}, "highest_power_factor_over_relaxation_time_1e10_W_per_m_K2_s": {"300 K": 20, "600 K": 69, "900 K": 120}, "doping_at_that_power_factor_per_cm3": {"300 K": 1e+21, "600 K": 1e+21, "900 K": 1e+21}, "seebeck_coefficient_at_that_power_factor_microvolt_per_K": {"300 K": -56, "600 K": -105, "900 K": -143}, "with_a_coefficient_of_at_least_100_microvolt_per_K": {"highest_power_factor_over_relaxation_time_1e10_W_per_m_K2_s": {"300 K": 18}, "doping_at_that_power_factor_per_cm3": {"300 K": 2e+20}, "seebeck_coefficient_at_that_power_factor_microvolt_per_K": {"300 K": -101}}, "gap_of_these_bands_eV": 2.04}, "ground_state": {"method": "r²SCAN+rVV10", "program": "dft", "energy_above_hull_meV_per_atom": 6, "magnetic_order": "none"}, "notes_on_the_results": {"notes": ["The bands have a gap of 2.04 eV, against a gap of 2.32 eV without spin–orbit coupling.", "Within 0.3 eV of their bottom, the conduction bands have minima at the zone-boundary point k = (0.5, 0.5, 0) (2 valleys), at the zone-boundary point k = (0, 0, 1) (one valley, 0.04 eV higher), at Γ (one valley, 0.07 eV higher), at a point near k = (0, 0, 0.33) (2 valleys, 0.10 eV higher) and further off at other points. Here k is in the reciprocal axes of the conventional cell. Valleys with a barrier of under 15 meV between them count as one.", "The highest power factor is sought among the dopings of 10¹⁷ to 10²¹ per cm³ that give the coefficient the carriers' own sign, and leave the Fermi level within 0.5 eV of the gap. At 300, 600 and 900 K it is still rising at one of those limits. At 300 K its coefficient is under 100 μV/K in size, so the carriers' own conduction of heat would leave a poor thermoelectric."]}, "run_times": {"this_property": ["r²SCAN single point, 2 runs (8 atoms): 8 s (200 k-points) and 13 s (75 k-points) on 4 vCPUs.", "r²SCAN single point with band energies, 2 runs (8 atoms, 75 k-points): 8 s (bands at 25 k-points) and 21 s (bands at 49 k-points) on 4 vCPUs.", "r²SCAN+SOC single point with band energies, 4 runs (8 atoms, 75 k-points): from 11 s (bands at 21 k-points) to 33 s (bands at 111 k-points) on 16 vCPUs (AMD EPYC), summing to 89 s.", "BoltzTraP2, band interpolation and Boltzmann transport (8 atoms, 18 bands, 232 irreducible k-points): 11 s on 4 vCPUs (AMD EPYC).", "BoltzTraP2, band interpolation and search for valleys (8 atoms, 18 bands, 232 irreducible k-points): 11 s on 4 vCPUs (AMD EPYC).", "Together these used 29 vCPU-minutes."]}}